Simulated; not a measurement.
{"formula": "CH5N5O", "space_group": "Fdd2", "property": "spin–orbit splittings at the band edges", "method": {"name": "r²SCAN with spin–orbit coupling", "program": "dft", "known_error": "In our tests on 11 semiconductors with no atom heavier than tellurium, r²SCAN's split-off energies were typically 5% under the measured ones (in Carrier and Wei, arXiv:cond-mat/0403409), while its gaps are usually too narrow, and its spin splittings have had only one test against measurement (Sakano et al., arXiv:1205.3005)."}, "notes": ["The bands, and so the gap, were made self-consistent with spin–orbit coupling, with no atom moved.", "The remaining notes are on the crystal's structure and ground state.", "In a crystal of molecules, the gap in r²SCAN+rVV10 was typically 35 to 45% narrower than by G₀W₀ in our tests."], "values": {"r²SCAN_gap_without_the_coupling_eV": 4.12, "r²SCAN_gap_with_the_coupling_eV": 4.12, "valence_top_at": "Γ", "conduction_bottom_at": "Γ", "valence_spin_splitting_meV": 0, "valence_spin_splitting_coefficient_α_eV_Å": "under 0.05", "conduction_spin_splitting_meV": 0, "conduction_spin_splitting_coefficient_α_eV_Å": "under 0.05"}, "structure": {"cell": {"a": 16.213, "b": 27.163, "c": 3.765}, "sites": [["C", "16b", 0.0151, 0.1425, 0], ["H", "16b", 0.0692, 0.2741, 0.5726], ["H", "16b", 0.0847, 0.2235, 0.8171], ["H", "16b", 0.0947, 0.0206, 0.5686], ["H", "16b", 0.1034, 0.4832, 0.714], ["H", "16b", 0.0962, 0.3801, 0.7783], ["O", "16b", 0.0199, 0.188, 0.0617], ["N", "16b", 0.0305, 0.4341, 0.5035], ["N", "16b", 0.037, 0.0679, 0.8221], ["N", "16b", 0.0455, 0.3882, 0.6179], ["N", "16b", 0.0674, 0.1138, 0.81], ["N", "16b", 0.1144, 0.2503, 0.6643]], "relaxed_in": "r²SCAN+rVV10", "starting_structure": "a calculated one from the Materials Cloud three-dimensional crystals database, as copied in the data set Massive Atomic Diversity"}, "ground_state": {"method": "r²SCAN+rVV10", "program": "dft", "energy_above_hull_meV_per_atom": 155, "magnetic_order": "none"}, "notes_on_the_results": {"notes": ["Without the coupling, neither edge is a threefold level that lies clear of the other bands, so no split-off energy is given.", "Spins at the valence edge: the band's two branches lie within 1 meV of each other. Near Γ they have no splitting that is linear in k, or one with a coefficient under 0.05 eV Å. The fit gives about 0.006, which is too small to be resolved here.", "Spins at the conduction edge: the band's two branches lie within 1 meV of each other. Near Γ they have no splitting that is linear in k, or one with a coefficient under 0.05 eV Å."]}, "run_times": {"this_property": ["r²SCAN single point (48 atoms, 36 k-points): 21 s on 4 vCPUs (AMD EPYC).", "r²SCAN single point (48 atoms, 135 k-points): 16 s on 16 vCPUs (AMD EPYC).", "r²SCAN single point with band energies, 2 runs (48 atoms, 36 k-points): 9 s (bands at 4 k-points) and 56 s (bands at 72 k-points) on 16 vCPUs.", "r²SCAN+SOC single point with band energies (48 atoms, 36 k-points, with a search for the band edges over many further k-points): 63 s on 16 vCPUs (AMD EPYC).", "Together these used 40 vCPU-minutes."]}}